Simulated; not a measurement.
{"formula": "MgF2", "space_group": "I4_1/amd", "property": "barrier to an ion's migration", "of": {"ion": "F", "charge": -1, "mechanism": "vacancy", "path": "the easiest"}, "method": {"name": "HSE06 in a supercell, on paths from nudged elastic bands in the learned potential PET-MAD", "program": "The DFT code, with UPET 0.3.1 and ASE 3.30 for the paths", "known_error": "In our tests on 21 barriers of charged defects in insulators, nearly all of them vacancies, HSE06 missed the measured one by 0.16 eV on average and was too low in 17, where r²SCAN missed by 0.13 eV."}, "notes": ["The barrier is the least energy, above the lowest form of one isolated vacancy, at which the hops that were found join into an endless path. The energy to make the vacancy, its binding to other defects, and zero-point motion are left out.", "The potential's own figures and the neighbours at the saddle come from structures that the learned potential PET-MAD relaxed and DFT didn't. The potential was trained on r²SCAN, and has no notion of charge.", "HSE06 samples the supercell's whole zone with one special k-point.", "The search follows a limited number of forms and hops, and can miss a lower path.", "Fixed settings of the search for hops, unless a run says otherwise: BFGS relaxes the defect's forms to 0.015 eV/Å or for 150 steps, whichever comes first. Each hop is first relaxed halfway along, in up to 5 of the roomiest ways past the atoms in between. Only hops that may bear on a barrier, and a few more, get a band, by one of those ways. Another way gets one only if its middle lies below that band's top, so a lower way can be missed. A band starts with 5 to 9 images between its ends, and has springs of 1 eV/Å² and the improved tangent. FIRE moves it to 0.3 eV/Å or for 25 steps, and then, with its top image climbing and looser limits for the others, to 0.04 eV/Å or for 80 steps. A band that passes a resting place is split there. A top image that hasn't settled is then moved on its own, by BFGS. A hop is given up if its ends relax to other places, if over 0.12 eV/Å is left on its top image, or if an atom jumps over 2.2 Å between images. In a larger cell BFGS relaxes each form and saddle to 0.01 eV/Å or for 110 steps, with a saddle kept from moving along its unstable mode, or along its band if none is found. It counts as lost there if its fastest atom's distance to one of its 4 nearest neighbours changes by over 0.3 Å. Any band still running 120 minutes into the search is stopped, and so is any relaxation at 180 minutes.", "Fixed settings of the denser bands in PET-MAD: up to 12 hops that still have no saddle, and may decide the easiest path or the barrier that was asked for, get such bands from two starts, and keep the lower. Those have 7 to 35 images between their ends, whatever number the run has set, and springs of 5 eV/Å². FIRE moves them whole for up to 250 steps, and only then do their top images climb, by BFGS. They are given up 220 minutes into the search, and in this potential the search's other two limits on time are 180 minutes longer than usual.", "Fixed settings of DFT's correction of a hop: it takes up to 10 quasi-Newton steps, which start from the potential's force constants and move no atom over 0.2 Å. They end once the next is predicted to change the energy by under 0.02 eV, or 0.06 after the last that is allowed, and that change is added. A saddle whose first forces reach 0.15 eV/Å (rms) is also tested by a step off it, if any step is left. HSE06 takes its own such steps after the semilocal functional's, from that one's geometry and force constants wherever it has settled the cell.", "The remaining notes are on the crystal's structure and ground state.", "The gap of a halide in r²SCAN is typically 25 to 35% too narrow, by our tests."], "caution": "Some of these results are doubtful; see the notes after them.", "values": {"barrier_eV": 0.15, "path_crosses_the_crystal": "along a, or along a like direction in a separate row", "hops_calculated_in_DFT": [{"between": "two F sites", "length_Å": 2.54, "direction": "in the ac plane", "saddle_above_the_lowest_form_eV": 0.15}], "neighbours_of_the_moving_ion": {"at_the_limiting_saddle": "2 Mg at 1.84 Å and 6 F at 2.73 to 2.96 Å", "nearest_other_atom_there": "Mg at 3.36 Å", "nearest_Mg_there_had_they_not_moved": "1.54 Å", "nearest_Mg_when_it_is_on_its_lattice_site": "3 at 1.97 to 2.02 Å"}, "by_the_learned_potential_alone": {"barrier_without_size_correction_eV": 0.23, "energies_along_the_limiting_hop_without_size_correction_eV": [0.0, 0.09, 0.19, 0.23, 0.19, 0.09, 0.0], "limiting_hop_bows_by_Å": 0.0}}, "structure": {"origin_choice": 2, "cell": {"a": 3.879, "c": 9.546}, "sites": [["Mg", "4a", 0, 0.75, 0.125], ["F", "8e", 0, 0.25, 0.0861]], "relaxed_in": "r²SCAN", "starting_structure": "a calculated one from the Alexandria database"}, "ground_state": {"method": "r²SCAN", "program": "dft", "energy_above_hull_meV_per_atom": 41, "magnetic_order": "none"}, "notes_on_the_results": {"notes": ["The supercell has 54 atoms and repeats every 9.5 Å, with the crystal's lattice held. The vacancy is made by removing F⁻, against a uniform background charge, so no polaron goes with it. The lattice is r²SCAN's, and HSE06's own could give another barrier. The potential has no notion of charge, so its own energies may be those of another charge.", "For the saddle, DFT's energy is that of a structure which the potential relaxed and DFT didn't, since DFT's forces on it were already small.", "The barrier isn't corrected for the strain between the defect and its periodic copies, which is often worth 0.1 eV. The potential's correction, from a cell of 324 atoms (16.5 Å), wasn't applied, since its energies shift there against each other by up to 0.12 eV, which for an anion's vacancy may come from a change of its charge in the potential, and not from strain. With the larger cell's energies, the potential's own barrier would go from 0.23 to 0.12 eV. No elastic band was run there, and its forms and saddles were only relaxed again, so one of them may have turned into another.", "For comparison, r²SCAN by the DFT code puts the limiting saddle 0.19 eV above the same form of the vacancy, in the same supercell, where HSE06 has 0.15. r²SCAN's forces were already small for the vacancy and the saddle, which it left as the potential had relaxed them.", "On the vacancy as the potential had relaxed it, HSE06 found forces of 0.08 eV/Å (rms), and took 1 step, which moved atoms by up to 0.05 Å. On the saddle as the potential had relaxed it, HSE06 found forces of 0.07 eV/Å (rms), for which the change from relaxing, under 0.02 eV, was only estimated.", "Of 7 candidate hops, the potential has a finished band for each. With no correction for the cell's size, it has the limiting hop's top at 0.23 eV. The lowest hops that this calculation left to the potential are one of 2.84 Å, with its top at 0.97 eV; one of 3.08 Å along ⟨201⟩, at 1.35 eV; one of 3.68 Å in the bc plane, at 1.74 eV.", "HSE06's barrier was sought only for the easiest path. In the semilocal functional, the easiest path takes 0.19 eV, and joining hops into one network in all three directions takes 0.95 eV, by a calculation that rests partly on structures which only the potential relaxed.", "In the supercell the potential has 0.23 eV for the saddle that limits its own easiest path, and on the same structures, with no atom moved, a second potential, PET-OMat, has 0.36 eV.", "The remaining notes are on the crystal's structure and ground state.", "The crystal lies 41 meV per atom above another structure of this formula, one from the Materials Project in space group P4_2/mnm."]}, "run_times": {"this_property": ["HSE06 single point, 4 runs: from 4 s (6 atoms, 75 k-points) to 19 s (53 atoms, 1 k-point, charged cell) on 16 vCPUs, summing to 50 s.", "r²SCAN single point, 3 runs: from 4 s (6 atoms, 75 k-points) to 21 s (53 atoms, 1 k-point, charged cell) on 4 vCPUs (Intel Xeon), summing to 45 s.", "The learned potential PET-MAD, relaxations and nudged elastic bands for a vacancy's hops, then single points of the smaller cell in PET-OMat (53 atoms, at least 7 paths, minima and saddles relaxed again with 323 atoms): 16 min on 16 vCPUs (Intel Xeon).", "The learned potential PET-MAD, finite-difference Hessian to precondition DFT's steps, 2 runs (53 atoms): 55 to 57 s each on 4 vCPUs.", "Together these used 4.7 vCPU-hours."]}}